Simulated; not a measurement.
{"formula": "SiS2", "space_group": "Ibam", "property": "point defect", "of": {"defect": "Al on Si's site"}, "method": {"name": "DD-RSH-CAM supercell at one k-point, with the atoms held where r²SCAN+rVV10 left them after a search in PBEsol, and corrected for its size", "program": "VASP 6.6.1, with our DFT code for the band gap and the permittivities, and pydefect 0.10.1 for the correction", "known_error": "Four deep acceptors' levels were 0.4 to 1.2 eV deeper than measured."}, "notes": ["Charges from +1 to −1 were calculated, in a supercell of 48 atoms whose images lie 11.0 Å apart. There, at one mean-value k-point, away from Γ, VASP relaxed six defect structures with PBEsol, and then, with r²SCAN+rVV10, the best at each charge that the defect held. A relaxation stops, often at its first step in the second functional, once it is predicted to gain under 4 meV more in the first or 8 meV in the second, and that gain is counted. One that runs out of steps may have up to 50 meV left. The size correction (after Kumagai and Oba) uses a static permittivity of 3.7 to 7.7 by axis.", "Only the nearest neighbours are listed, so longer bonds may be left out.", "The remaining notes are on the crystal's structure and ground state.", "The crystal lies 7 meV per atom above another structure of this formula, one from the Materials Project in space group P2_1/c, whose strongest bonds, judged by their lengths, form layers.", "A real form can lie above another if it is made at high pressure or temperature. DFT can also misrank two forms, as r²SCAN puts rutile above anatase, and hcp Co above bcc.", "The gap in r²SCAN+rVV10 is typically 20 to 30% too narrow, by our tests."], "structure": {"cell": {"a": 5.537, "b": 9.543, "c": 5.524}, "sites": [["Si", "4a", 0, 0, 0.25], ["S", "8j", 0.211, 0.1184, 0]], "relaxed_in": "r²SCAN+rVV10", "starting_structure": "a measured one from the Crystallography Open Database"}, "values": {"host_band_gap_eV": 4.91, "stable_charges": [0, -1], "transition_levels": [{"charges": "0/-1", "above_valence_band_eV": 1.16, "below_conduction_band_eV": 3.75}]}, "ground_state": {"method": "r²SCAN+rVV10", "program": "our DFT code", "energy_above_hull_meV_per_atom": 7, "magnetic_order": "none"}, "notes_on_the_results": {"notes": ["VASP then ran DD-RSH-CAM on three of the defect's structures and on the perfect cell, with the atoms held. Those are the states that were stable in r²SCAN or might become so, and the hybrid hasn't tested any other charge. The valence-band top is the perfect cell's highest level, moved by r²SCAN's step from its k-point to the true top, and the gap of 4.9 eV is DD-RSH-CAM's by our DFT code. DD-RSH-CAM's share of exact exchange falls from 100% at short range to 25% at long range, which is the inverse of the crystal's electronic permittivity, and is half way between at 0.4 Å.", "As the Fermi level rises through the gap, the defect's charge goes from 0 to −1. (0/−1) lies 1.16 eV above the valence-band top and 3.75 eV below the conduction-band bottom. No positive state was found to be stable in the gap (though the crossing (+1/0) lies only 0.03 eV inside the valence band).", "Counting from the valence-band top, the study from r²SCAN+rVV10's energies, in HSE06's gap of 3.8 eV, has (0/−1) at 1.00 eV. That puts (0/−1) 2.84 eV below HSE06's conduction-band bottom.", "At a charge of −1, it has 4 S at 2.25 Å, where Si had 4 S at 2.13 Å. At a charge of 0, with one unpaired electron and 75% of the atoms' spin on six S, it has 4 S at 2.25 Å, where Si had 4 S at 2.13 Å."]}, "run_times": {"this_property": ["Our DFT code, r²SCAN DFPT permittivity and Born charges with their ground state (6 atoms, 72 k-points, further k-points of its own for the field's response): 10 s on 4 vCPUs (AMD EPYC).", "Our DFT code, RPA@r²SCAN dielectric matrix at one q-point with its ground state (6 atoms, 4 k-points, 1,310 empty bands, 150 eV screening cutoff): 7 s on 16 vCPUs (AMD EPYC).", "Our DFT code, DD-RSH-CAM single point (6 atoms, 32 k-points): 6 s on 16 vCPUs (AMD EPYC).", "Our DFT code, DD-RSH-CAM's screened stand-in single point with band energies (6 atoms, 32 k-points, bands at 2 k-points): 13 s on 16 vCPUs (AMD EPYC).", "Our DFT code, r²SCAN single point, 2 runs (6 atoms): 6 s (72 k-points) and 8 s (245 k-points) on 4 vCPUs (AMD EPYC).", "Our DFT code, r²SCAN single point with band energies, 3 runs (6 atoms): from 6 s (72 k-points, bands at 18 k-points) to 11 s (72 k-points, bands at 97 k-points) on 4 vCPUs (AMD EPYC), summing to 24 s.", "Our DFT code, HSE06 single point with band energies (6 atoms, 32 k-points, bands at 2 k-points): 6 s on 16 vCPUs (AMD EPYC).", "Our DFT code, r²SCAN DFPT Γ-point phonons, permittivity and Born charges with their ground state (6 atoms, 72 k-points, further k-points of its own for the field's response): 10 s on 16 vCPUs (AMD EPYC).", "pydefect, finite-size charge corrections, 15 runs: 2 to 3 s each on 4 vCPUs, summing to 36 s.", "Its runs, timed or not, include those on the perfect crystal, and the semilocal search for the defect's structures."]}}